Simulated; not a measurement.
{"material": "Zn₀.₈₇₅Mg₀.₁₂₅Te/AlAs₀.₃₁₂₅Sb₀.₆₈₇₅ on GaSb(110)", "family": "junctions between semiconductors of different families", "design": {"substrate": "GaSb", "face": "110", "first": "Zn0.875Mg0.125Te", "second": "AlAs0.3125Sb0.6875"}, "junction": "Zn₀.₈₇₅Mg₀.₁₂₅Te/AlAs₀.₃₁₂₅Sb₀.₆₈₇₅ on GaSb(110)", "substrate": "GaSb", "face": "110", "method": "VASP. Each layer is strained to the substrate's lattice and relaxed in r²SCAN+rVV10. Its band edges are HSE06's, plus the shift that spin–orbit coupling gives the valence edge in r²SCAN. A superlattice of the two, relaxed in r²SCAN, lines them up. An alloy's conduction edge is the centre of its lowest unfolded valley. Its valence edge comes from the centre of its cell's three top levels, split again by the standard three-band formula, with its parents' calculated splitting under this strain and the cell's own strength of spin–orbit coupling.", "check_against_measurements": {"summary": "Against 14 measured junctions between families, the barrier for holes missed by 0.38 eV on average and by up to 0.75. Ten have germanium or its tin alloy as one side, six of them from one laboratory, and all ten steps came out too large in size. Only two join a III–V to a II–VI, and both came out about 0.2 eV too small. The other two, with silicon and copper chloride, came out 0.6 eV too small, and silicon-rich layers were left out of these rules after that was seen. Ten were measured on (001), where the offset depends on the interface's make-up, and all were calculated on (110). Barriers for electrons missed by 0.34 on average, their changes were no better than predicting none, and the gaps weren't scored.", "properties": {"barrier for holes": {"bar": "missed, with values 0.38 eV off on average against a bar of 0.34, though its error in a change is 0.17 where predicting no change has 0.49", "least_change_taken_as_resolved": "0.65 eV"}}, "failed": {"barrier for electrons": "an error in a change of 0.34 eV, against a bar of 0.17 and 0.33 for predicting no change"}}, "limits": "The atoms are at rest and the interfaces abrupt. Each layer is taken as coherent and uniform, whether or not it could be grown so. This method's gaps are mostly too small, by up to about 0.3 eV in cubic III–V compounds, 0.5 in cubic II–VI ones and 0.9 in ZnO, so it can close a narrow gap that is really open. Real interfaces between families mix and dope each other, which is left out. Against the centre of the top levels in cells of 256 atoms, in r²SCAN without spin–orbit coupling, an alloy's valence edge was mostly within 0.04 eV, but up to 0.12 too low in alloys of very unlike anions, whose highest, partly localised level lay up to 0.18 above it. The small cell also mixes the valleys, so the conduction edge can lie 0.3 eV above the cell's lowest level, and is then uncertain by about 0.1.", "definition": "A barrier is the step in energy that a carrier meets in passing from the first layer into the second, as the mean of the superlattice's two interfaces. For electrons it is the second layer's conduction edge less the first's, and for holes the first layer's valence edge less the second's.", "barriers_eV": {"HSE06": {"electrons": -0.136, "holes": -0.564}, "HSE06 with spin–orbit coupling": {"electrons": -0.136, "holes": -0.426}}, "alignment_as_calculated": "of type I, with both carriers in the second layer, though its smaller barrier is near enough to zero for the method's error to change the type", "first_layer": {"material": "Zn0.875Mg0.125Te", "cell": "one special quasirandom structure of 32 atoms", "unstrained_a_by_Vegards_law_A": 6.132, "mean_strain_in_plane_percent": -0.38, "strain_along_growth_axis_percent": 0.31, "mean_tensile_stress_in_plane_GPa": -0.4, "mean_bond_lengths_A": {"Mg–Te": 2.742, "Zn–Te": 2.639}, "band_gap_eV": {"HSE06": 2.289, "HSE06 with spin–orbit coupling": 2.022}, "HSE06_valleys_above_conduction_edge_eV": {"Γ": [0.0], "L": [0.49, 0.49, 0.44, 0.43], "Δ": [0.73, 0.74, 0.69], "X": [0.73, 0.76, 0.71]}, "splitting_of_top_two_valence_bands_from_its_parents_under_this_strain_eV": 0.028, "small_cells_own_highest_level_above_the_valence_edge_eV": 0.0, "structure_before_relaxing": {"cell_A": [[8.639, 0.0, 0.0], [0.0, 12.218, 0.0], [0.0, 0.0, 8.692]], "symbols": ["Zn", "Te", "Zn", "Te", "Zn", "Te", "Zn", "Te", "Zn", "Te", "Zn", "Te", "Zn", "Te", "Zn", "Te", "Zn", "Te", "Zn", "Te", "Mg", "Te", "Zn", "Te", "Zn", "Te", "Zn", "Te", "Zn", "Te", "Mg", "Te"], "positions_A": [[0.0, 0.0, 1.086], [0.0, 1.527, 3.259], [2.16, 3.054, 3.259], [2.16, 4.582, 1.086], [0.0, 0.0, 5.432], [0.0, 1.527, 7.605], [2.16, 3.054, 7.605], [2.16, 4.582, 5.432], [0.0, 6.109, 1.086], [0.0, 7.636, 3.259], [2.16, 9.164, 3.259], [2.16, 10.691, 1.086], [0.0, 6.109, 5.432], [0.0, 7.636, 7.605], [2.16, 9.164, 7.605], [2.16, 10.691, 5.432], [4.32, 0.0, 1.086], [4.32, 1.527, 3.259], [6.48, 3.054, 3.259], [6.48, 4.582, 1.086], [4.32, 0.0, 5.432], [4.32, 1.527, 7.605], [6.48, 3.054, 7.605], [6.48, 4.582, 5.432], [4.32, 6.109, 1.086], [4.32, 7.636, 3.259], [6.48, 9.164, 3.259], [6.48, 10.691, 1.086], [4.32, 6.109, 5.432], [4.32, 7.636, 7.605], [6.48, 9.164, 7.605], [6.48, 10.691, 5.432]]}, "structure_after_relaxing": {"cell_A": [[8.639, 0.0, 0.0], [0.0, 12.218, 0.0], [0.0, 0.0, 8.699]], "symbols": ["Zn", "Te", "Zn", "Te", "Zn", "Te", "Zn", "Te", "Zn", "Te", "Zn", "Te", "Zn", "Te", "Zn", "Te", "Zn", "Te", "Zn", "Te", "Mg", "Te", "Zn", "Te", "Zn", "Te", "Zn", "Te", "Zn", "Te", "Mg", "Te"], "positions_A": [[0.017, 0.031, 1.098], [0.007, 1.549, 3.261], [2.147, 3.075, 3.252], [2.148, 4.574, 1.099], [0.024, 0.026, 5.421], [-0.004, 1.53, 7.608], [2.142, 3.076, 7.625], [2.157, 4.555, 5.427], [0.015, 6.091, 1.109], [-0.002, 7.613, 3.253], [2.146, 9.148, 3.246], [2.155, 10.686, 1.086], [0.014, 6.085, 5.418], [0.076, 7.538, 7.619], [2.152, 9.14, 7.626], [2.098, 10.621, 5.439], [4.295, 0.025, 1.11], [4.314, 1.608, 3.2], [6.492, 3.088, 3.247], [6.485, 4.604, 1.089], [4.317, 0.024, 5.436], [4.317, 1.593, 7.691], [6.489, 3.086, 7.626], [6.476, 4.581, 5.435], [4.297, 6.094, 1.102], [4.314, 7.629, 3.259], [6.486, 9.143, 3.23], [6.476, 10.759, 1.152], [4.299, 6.09, 5.42], [4.256, 7.565, 7.611], [6.506, 9.144, 7.624], [6.558, 10.68, 5.358]]}}, "second_layer": {"material": "AlAs0.3125Sb0.6875", "cell": "one special quasirandom structure of 32 atoms", "unstrained_a_by_Vegards_law_A": 6.009, "mean_strain_in_plane_percent": 1.66, "strain_along_growth_axis_percent": -0.93, "mean_tensile_stress_in_plane_GPa": 2.1, "mean_bond_lengths_A": {"Al–As": 2.525, "Al–Sb": 2.671}, "band_gap_eV": {"HSE06": 1.59, "HSE06 with spin–orbit coupling": 1.46}, "HSE06_valleys_above_conduction_edge_eV": {"X": [0.01, 0.01, 0.0], "Δ": [0.06, 0.06, 0.06], "L": [0.1, 0.1, 0.31, 0.3], "Γ": [0.22]}, "splitting_of_top_two_valence_bands_from_its_parents_under_this_strain_eV": 0.143, "small_cells_own_highest_level_above_the_valence_edge_eV": 0.024, "structure_before_relaxing": {"cell_A": [[8.639, 0.0, 0.0], [0.0, 12.218, 0.0], [0.0, 0.0, 8.414]], "symbols": ["Al", "As", "Al", "As", "Al", "Sb", "Al", "Sb", "Al", "Sb", "Al", "Sb", "Al", "Sb", "Al", "Sb", "Al", "Sb", "Al", "As", "Al", "Sb", "Al", "As", "Al", "As", "Al", "Sb", "Al", "Sb", "Al", "Sb"], "positions_A": [[0.0, 0.0, 1.052], [0.0, 1.527, 3.155], [2.16, 3.054, 3.155], [2.16, 4.582, 1.052], [0.0, 0.0, 5.259], [0.0, 1.527, 7.362], [2.16, 3.054, 7.362], [2.16, 4.582, 5.259], [0.0, 6.109, 1.052], [0.0, 7.636, 3.155], [2.16, 9.164, 3.155], [2.16, 10.691, 1.052], [0.0, 6.109, 5.259], [0.0, 7.636, 7.362], [2.16, 9.164, 7.362], [2.16, 10.691, 5.259], [4.32, 0.0, 1.052], [4.32, 1.527, 3.155], [6.48, 3.054, 3.155], [6.48, 4.582, 1.052], [4.32, 0.0, 5.259], [4.32, 1.527, 7.362], [6.48, 3.054, 7.362], [6.48, 4.582, 5.259], [4.32, 6.109, 1.052], [4.32, 7.636, 3.155], [6.48, 9.164, 3.155], [6.48, 10.691, 1.052], [4.32, 6.109, 5.259], [4.32, 7.636, 7.362], [6.48, 9.164, 7.362], [6.48, 10.691, 5.259]]}, "structure_after_relaxing": {"cell_A": [[8.639, 0.0, 0.0], [0.0, 12.218, 0.0], [0.0, 0.0, 8.419]], "symbols": ["Al", "As", "Al", "As", "Al", "Sb", "Al", "Sb", "Al", "Sb", "Al", "Sb", "Al", "Sb", "Al", "Sb", "Al", "Sb", "Al", "As", "Al", "Sb", "Al", "As", "Al", "As", "Al", "Sb", "Al", "Sb", "Al", "Sb"], "positions_A": [[-0.016, 0.092, 1.173], [-0.022, 1.635, 3.136], [2.058, 3.054, 3.063], [2.16, 4.596, 1.1], [0.0, 0.114, 5.135], [-0.017, 1.621, 7.38], [2.17, 3.161, 7.481], [2.161, 4.595, 5.235], [-0.004, 5.926, 1.066], [-0.013, 7.571, 3.14], [2.273, 9.007, 3.156], [2.153, 10.697, 1.09], [-0.111, 6.002, 5.256], [-0.017, 7.557, 7.388], [2.147, 9.123, 7.363], [2.154, 10.701, 5.22], [4.333, 0.013, 1.057], [4.331, 1.629, 3.141], [6.568, 3.134, 3.147], [6.482, 4.591, 1.087], [4.318, 0.039, 5.258], [4.339, 1.628, 7.384], [6.471, 3.239, 7.372], [6.474, 4.582, 5.224], [4.33, 5.993, 1.158], [4.343, 7.542, 3.136], [6.374, 9.029, 3.14], [6.487, 10.702, 1.093], [4.423, 6.068, 5.148], [4.339, 7.562, 7.379], [6.495, 9.149, 7.38], [6.486, 10.703, 5.219]]}}, "superlattice_before_relaxing": {"cell_A": [[8.639, 0.0, 0.0], [0.0, 12.218, 0.0], [0.0, 0.0, 34.235]], "symbols": ["Zn", "Te", "Zn", "Te", "Zn", "Te", "Zn", "Te", "Zn", "Te", "Zn", "Te", "Zn", "Te", "Zn", "Te", "Zn", "Te", "Zn", "Te", "Mg", "Te", "Zn", "Te", "Zn", "Te", "Zn", "Te", "Zn", "Te", "Mg", "Te", "Zn", "Te", "Zn", "Te", "Zn", "Te", "Zn", "Te", "Zn", "Te", "Zn", "Te", "Zn", "Te", "Zn", "Te", "Zn", "Te", "Zn", "Te", "Mg", "Te", "Zn", "Te", "Zn", "Te", "Zn", "Te", "Zn", "Te", "Mg", "Te", "Al", "As", "Al", "As", "Al", "Sb", "Al", "Sb", "Al", "Sb", "Al", "Sb", "Al", "Sb", "Al", "Sb", "Al", "Sb", "Al", "As", "Al", "Sb", "Al", "As", "Al", "As", "Al", "Sb", "Al", "Sb", "Al", "Sb", "Al", "As", "Al", "As", "Al", "Sb", "Al", "Sb", "Al", "Sb", "Al", "Sb", "Al", "Sb", "Al", "Sb", "Al", "Sb", "Al", "As", "Al", "Sb", "Al", "As", "Al", "As", "Al", "Sb", "Al", "Sb", "Al", "Sb"], "positions_A": [[0.017, 0.031, 1.098], [0.007, 1.549, 3.261], [2.147, 3.075, 3.252], [2.148, 4.574, 1.099], [0.024, 0.026, 5.421], [8.635, 1.53, 7.608], [2.142, 3.076, 7.625], [2.157, 4.555, 5.427], [0.015, 6.091, 1.109], [8.638, 7.613, 3.253], [2.146, 9.148, 3.246], [2.155, 10.686, 1.086], [0.014, 6.085, 5.418], [0.076, 7.538, 7.619], [2.152, 9.14, 7.626], [2.098, 10.621, 5.439], [4.295, 0.025, 1.11], [4.314, 1.608, 3.2], [6.492, 3.088, 3.247], [6.485, 4.604, 1.089], [4.317, 0.024, 5.436], [4.317, 1.593, 7.691], [6.489, 3.086, 7.626], [6.476, 4.581, 5.435], [4.297, 6.094, 1.102], [4.314, 7.629, 3.259], [6.486, 9.143, 3.23], [6.476, 10.759, 1.152], [4.299, 6.09, 5.42], [4.256, 7.565, 7.611], [6.506, 9.144, 7.624], [6.558, 10.68, 5.358], [0.017, 0.031, 9.797], [0.007, 1.549, 11.959], [2.147, 3.075, 11.95], [2.148, 4.574, 9.798], [0.024, 0.026, 14.12], [8.635, 1.53, 16.307], [2.142, 3.076, 16.324], [2.157, 4.555, 14.126], [0.015, 6.091, 9.808], [8.638, 7.613, 11.952], [2.146, 9.148, 11.945], [2.155, 10.686, 9.785], [0.014, 6.085, 14.117], [0.076, 7.538, 16.318], [2.152, 9.14, 16.325], [2.098, 10.621, 14.138], [4.295, 0.025, 9.809], [4.314, 1.608, 11.899], [6.492, 3.088, 11.945], [6.485, 4.604, 9.787], [4.317, 0.024, 14.134], [4.317, 1.593, 16.39], [6.489, 3.086, 16.324], [6.476, 4.581, 14.133], [4.297, 6.094, 9.801], [4.314, 7.629, 11.958], [6.486, 9.143, 11.928], [6.476, 10.759, 9.85], [4.299, 6.09, 14.119], [4.256, 7.565, 16.309], [6.506, 9.144, 16.323], [6.558, 10.68, 14.057], [8.624, 0.092, 18.57], [8.617, 1.635, 20.534], [2.058, 3.054, 20.46], [2.16, 4.596, 18.497], [0.0, 0.114, 22.532], [8.623, 1.621, 24.777], [2.17, 3.161, 24.878], [2.161, 4.595, 22.632], [8.636, 5.926, 18.463], [8.627, 7.571, 20.538], [2.273, 9.007, 20.553], [2.153, 10.697, 18.488], [8.529, 6.002, 22.653], [8.623, 7.557, 24.785], [2.147, 9.123, 24.76], [2.154, 10.701, 22.617], [4.333, 0.013, 18.454], [4.331, 1.629, 20.538], [6.568, 3.134, 20.544], [6.482, 4.591, 18.484], [4.318, 0.039, 22.655], [4.339, 1.628, 24.781], [6.471, 3.239, 24.769], [6.474, 4.582, 22.621], [4.33, 5.993, 18.555], [4.343, 7.542, 20.533], [6.374, 9.029, 20.537], [6.487, 10.702, 18.49], [4.423, 6.068, 22.545], [4.339, 7.562, 24.776], [6.495, 9.149, 24.777], [6.486, 10.703, 22.616], [8.624, 0.092, 26.989], [8.617, 1.635, 28.953], [2.058, 3.054, 28.879], [2.16, 4.596, 26.916], [0.0, 0.114, 30.951], [8.623, 1.621, 33.196], [2.17, 3.161, 33.297], [2.161, 4.595, 31.051], [8.636, 5.926, 26.882], [8.627, 7.571, 28.957], [2.273, 9.007, 28.972], [2.153, 10.697, 26.907], [8.529, 6.002, 31.072], [8.623, 7.557, 33.204], [2.147, 9.123, 33.179], [2.154, 10.701, 31.036], [4.333, 0.013, 26.873], [4.331, 1.629, 28.957], [6.568, 3.134, 28.963], [6.482, 4.591, 26.903], [4.318, 0.039, 31.074], [4.339, 1.628, 33.2], [6.471, 3.239, 33.188], [6.474, 4.582, 31.04], [4.33, 5.993, 26.974], [4.343, 7.542, 28.952], [6.374, 9.029, 28.956], [6.487, 10.702, 26.909], [4.423, 6.068, 30.964], [4.339, 7.562, 33.195], [6.495, 9.149, 33.196], [6.486, 10.703, 31.035]]}, "superlattice_after_relaxing": {"cell_A": [[8.639, 0.0, 0.0], [0.0, 12.218, 0.0], [0.0, 0.0, 34.235]], "symbols": ["Zn", "Te", "Zn", "Te", "Zn", "Te", "Zn", "Te", "Zn", "Te", "Zn", "Te", "Zn", "Te", "Zn", "Te", "Zn", "Te", "Zn", "Te", "Mg", "Te", "Zn", "Te", "Zn", "Te", "Zn", "Te", "Zn", "Te", "Mg", "Te", "Zn", "Te", "Zn", "Te", "Zn", "Te", "Zn", "Te", "Zn", "Te", "Zn", "Te", "Zn", "Te", "Zn", "Te", "Zn", "Te", "Zn", "Te", "Mg", "Te", "Zn", "Te", "Zn", "Te", "Zn", "Te", "Zn", "Te", "Mg", "Te", "Al", "As", "Al", "As", "Al", "Sb", "Al", "Sb", "Al", "Sb", "Al", "Sb", "Al", "Sb", "Al", "Sb", "Al", "Sb", "Al", "As", "Al", "Sb", "Al", "As", "Al", "As", "Al", "Sb", "Al", "Sb", "Al", "Sb", "Al", "As", "Al", "As", "Al", "Sb", "Al", "Sb", "Al", "Sb", "Al", "Sb", "Al", "Sb", "Al", "Sb", "Al", "Sb", "Al", "As", "Al", "Sb", "Al", "As", "Al", "As", "Al", "Sb", "Al", "Sb", "Al", "Sb"], "positions_A": [[-0.012, 0.046, 1.009], [0.008, 1.475, 3.26], [2.15, 3.007, 3.251], [2.159, 4.579, 1.122], [0.026, -0.025, 5.443], [8.639, 1.467, 7.639], [2.149, 3.01, 7.643], [2.162, 4.481, 5.44], [-0.001, 6.128, 1.077], [8.648, 7.537, 3.302], [2.152, 9.075, 3.277], [2.159, 10.675, 1.137], [0.02, 6.012, 5.453], [0.063, 7.477, 7.642], [2.149, 9.069, 7.637], [2.098, 10.564, 5.459], [4.332, 0.031, 1.045], [4.318, 1.535, 3.211], [6.492, 3.008, 3.232], [6.484, 4.572, 1.072], [4.311, -0.035, 5.451], [4.324, 1.527, 7.706], [6.493, 3.026, 7.634], [6.481, 4.51, 5.431], [4.324, 6.146, 1.033], [4.317, 7.558, 3.287], [6.494, 9.051, 3.252], [6.481, 10.673, 1.157], [4.302, 6.021, 5.446], [4.257, 7.494, 7.64], [6.492, 9.089, 7.619], [6.555, 10.629, 5.355], [0.02, -0.035, 9.833], [0.011, 1.473, 12.005], [2.154, 2.995, 11.97], [2.152, 4.506, 9.823], [0.027, -0.027, 14.189], [8.644, 1.573, 16.367], [2.15, 3.204, 16.517], [2.161, 4.47, 14.151], [0.014, 6.023, 9.825], [8.639, 7.56, 11.955], [2.151, 9.093, 11.953], [2.16, 10.622, 9.792], [0.019, 5.984, 14.07], [0.079, 7.417, 16.288], [2.132, 9.119, 16.396], [2.093, 10.543, 14.157], [4.301, -0.042, 9.82], [4.317, 1.523, 11.922], [6.492, 3.008, 11.987], [6.488, 4.528, 9.819], [4.302, -0.038, 14.171], [4.317, 1.648, 16.366], [6.49, 3.199, 16.542], [6.481, 4.498, 14.182], [4.304, 6.028, 9.841], [4.321, 7.573, 11.997], [6.489, 9.096, 11.942], [6.481, 10.69, 9.85], [4.301, 5.994, 14.129], [4.236, 7.446, 16.365], [6.5, 9.05, 16.309], [6.552, 10.624, 14.073], [8.633, 0.101, 18.617], [8.618, 1.695, 20.529], [2.056, 3.109, 20.473], [2.153, 4.613, 18.506], [-0.003, 0.162, 22.515], [8.622, 1.677, 24.749], [2.167, 3.222, 24.856], [2.157, 4.67, 22.623], [8.649, 5.919, 18.49], [8.621, 7.654, 20.488], [2.277, 9.077, 20.524], [2.153, 10.729, 18.437], [8.524, 6.08, 22.616], [8.62, 7.623, 24.763], [2.143, 9.188, 24.751], [2.153, 10.755, 22.601], [4.323, 0.04, 18.477], [4.328, 1.692, 20.528], [6.567, 3.196, 20.568], [6.485, 4.631, 18.53], [4.319, 0.09, 22.637], [4.337, 1.686, 24.76], [6.472, 3.296, 24.755], [6.474, 4.652, 22.626], [4.31, 5.971, 18.61], [4.346, 7.611, 20.506], [6.368, 9.126, 20.491], [6.488, 10.776, 18.429], [4.424, 6.137, 22.528], [4.336, 7.632, 24.755], [6.494, 9.215, 24.774], [6.483, 10.753, 22.607], [8.623, 0.152, 26.959], [8.618, 1.706, 28.908], [2.055, 3.13, 28.85], [2.158, 4.66, 26.886], [-0.001, 0.164, 30.881], [8.612, 1.589, 33.137], [2.167, 3.072, 33.144], [2.158, 4.667, 31.028], [8.635, 5.989, 26.861], [8.627, 7.616, 28.953], [2.272, 9.056, 28.969], [2.152, 10.755, 26.904], [8.528, 6.087, 31.105], [8.618, 7.662, 33.238], [2.151, 9.177, 33.151], [2.151, 10.767, 31.021], [4.329, 0.078, 26.86], [4.328, 1.701, 28.941], [6.568, 3.203, 28.918], [6.48, 4.658, 26.871], [4.318, 0.092, 31.044], [4.348, 1.59, 33.215], [6.471, 3.17, 33.004], [6.476, 4.656, 30.99], [4.327, 6.055, 26.94], [4.339, 7.593, 28.923], [6.372, 9.075, 28.954], [6.484, 10.763, 26.912], [4.422, 6.143, 30.95], [4.341, 7.662, 33.153], [6.488, 9.218, 33.173], [6.486, 10.77, 31.018]]}, "run_times": ["r²SCAN+rVV10 relaxation of a strained layer in VASP, 2 runs (32 atoms): 1,822 to 2,909 s each on 16 vCPUs (AMD EPYC).", "r²SCAN and HSE06 levels of a strained layer in VASP, 2 runs (32 atoms): 1,070 to 1,647 s each on 16 vCPUs (AMD EPYC).", "r²SCAN levels of a strained layer, without and with spin–orbit coupling, in VASP, 2 runs (32 atoms): 616 to 620 s each on 16 vCPUs (AMD EPYC).", "r²SCAN relaxation of the superlattice in VASP (128 atoms): 1,726 s on 60 vCPUs (Intel Xeon)."]}